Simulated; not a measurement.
{"formula": "K2Li2US4", "space_group": "C2/m", "property": "band gap", "method": {"name": "HSE06, without phonons or spin–orbit coupling", "program": "dft", "known_error": "We have no test on such magnets, and in our tests on four magnetic dioxides of actinides HSE06 missed the measured gap by 0.3 eV on average."}, "notes": ["The least direct gap is taken within one spin.", "Spin–orbit coupling, which is left out, splits a partly filled f shell, and may change this gap markedly.", "Coordinates of k are in the reciprocal axes of the conventional cell.", "The remaining notes are on the crystal's structure and ground state.", "A partly filled 5f shell has several states in r²SCAN, and a calculation can end in one that is up to 0.1 eV per atom above the lowest, with another gap and another ranking of the magnetic orders.", "The ground state's moments on uranium are the spins alone, without the orbital moments that spin–orbit coupling brings. The real moments on uranium, and their order, may be quite different, or they may vanish.", "r²SCAN puts the filled 5f levels of uranium too high and the empty ones too low, so the real gap may be much wider than r²SCAN's.", "r²SCAN can choose the wrong magnetic order, or give one to a crystal that really has none."], "caution": "Some of these results are doubtful; see the notes after them.", "values": {"band_gap_eV": 2.67, "gap_type": "indirect", "valence_top_at": "Γ", "conduction_bottom_at": "zone-boundary point k = (0.5, 0.5, 0)", "least_direct_gap_eV": 2.78, "least_direct_gap_at": "Γ", "band_gap_with_spin_orbit_eV": null}, "structure": {"cell": {"a": 14.738, "b": 4.099, "c": 7.461, "beta": 110.47}, "sites": [["K", "4i", 0.1374, 0, 0.5624], ["Li", "4i", 0.3173, 0, 0.011], ["U", "2a", 0, 0, 0], ["S", "4i", 0.1954, 0, 0.1685], ["S", "4i", 0.4829, 0, 0.2314]], "relaxed_in": "r²SCAN", "starting_structure": "a calculated one from the Alexandria database"}, "ground_state": {"method": "r²SCAN", "program": "dft", "energy_above_hull_meV_per_atom": 5, "band_gap_eV": 0.6, "band_gap_with_spin_orbit_eV": 0.46, "magnetic_order": "ferromagnetic", "kind_of_order_is_decided_in_this_method": false}, "notes_on_the_results": {"notes": ["Both edges belong to the majority spin.", "HSE06's state is the lower of two that were found with the d or f orbitals filled differently, by 1 meV per atom.", "HSE06 with spin–orbit coupling isn't set up here for magnets. The change that the coupling makes in r²SCAN would leave a gap of 2.52 eV, but what it does to this partly filled shell there needn't hold in HSE06.", "The remaining notes are on the crystal's structure and ground state.", "The magnetic order is undecided, since the lowest states are too close to rank with confidence."]}, "run_times": {"this_property": ["HSE06 single point with band energies, 2 runs (9 atoms, 36 k-points, bands at 6 k-points, spin-polarised): 2.0 to 4.5 min each on 16 vCPUs (AMD EPYC).", "PBEsol+U single point, 2 runs (9 atoms, 16 k-points, spin-polarised): 7 to 30 s each on 4 vCPUs (Intel Xeon).", "PBEsol+U search for the lowest filling of the orbitals (9 atoms, 16 k-points, spin-polarised, light settings): 69 s on 4 vCPUs (Intel Xeon).", "Together these used 1.8 vCPU-hours."]}}